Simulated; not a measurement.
{"formula": "SrBe2As2", "space_group": "P-3m1", "property": "effective masses", "method": {"name": "r²SCAN without spin–orbit coupling or phonons, as the bare bands' conductivity masses, averaged over each edge's carriers at 300 K", "program": "The DFT code and BoltzTraP2 26.3.1", "known_error": "In our tests against HSE06 with spin–orbit coupling, r²SCAN's mean masses were 8% off for the electrons of 12 semiconductors and 13% off for the holes of nine, which were mostly too light."}, "notes": ["A carrier's mass is the harmonic mean over directions.", "The distance to the next band is the least at one k-point, among the states within 0.1 eV of the edge.", "Spin–orbit coupling splits a degenerate valence top, and can make the holes' density-of-states mass lighter."], "caution": "The crystal's structure or ground state is in some doubt; see the notes after the results.", "values": {"electron_mass_mₑ": 0.43, "electron_masses_by_direction_mₑ": {"in the ab plane": 0.29, "along c": 5.7}, "electron_density_of_states_mass_mₑ": 2.1, "effective_density_of_conduction_states_at_300_K_per_cm3": 7.7e+19, "conduction_bottom_at": "M", "distance_to_the_next_conduction_band_eV": 0.98, "hole_mass_mₑ": 0.33, "hole_masses_by_direction_mₑ": {"in the ab plane": 0.27, "along c": 0.62}, "hole_density_of_states_mass_mₑ": 0.65, "effective_density_of_valence_states_at_300_K_per_cm3": 1.3e+19, "valence_top_at": "Γ", "distance_to_the_next_valence_band_eV": 0.0}, "structure": {"cell": {"a": 3.945, "c": 7.095}, "sites": [["Sr", "1a", 0, 0, 0], ["Be", "2d", "1/3", "2/3", 0.3804], ["As", "2d", "1/3", "2/3", 0.7082]], "relaxed_in": "r²SCAN", "starting_structure": "a calculated one from the Open Quantum Materials Database"}, "ground_state": {"method": "r²SCAN", "program": "dft", "energy_above_hull_meV_per_atom": 15, "magnetic_order": "none"}, "notes_on_the_results": {"notes": ["Two bands meet at the valence top, to within 5 meV.", "The interpolation failed our checks on a uniform k-mesh of 648 points, so these masses are from one of 1,800, with any finer points near the band edges.", "The remaining notes are on the crystal's structure and ground state.", "The crystal lies 15 meV per atom above another structure of this formula, one from OQMD in space group I4/mmm.", "At its size, the gap in r²SCAN is typically 20 to 40% too narrow, by our tests, and can be under half the real one."]}, "run_times": {"this_property": ["r²SCAN single point with band energies, 10 runs (5 atoms, 288 k-points): from 5 s (bands at 1 k-point) to 22 s (bands at 217 k-points) on 4 vCPUs (Intel Xeon), summing to 2.2 min.", "r²SCAN single point with band energies, 2 runs (5 atoms, 288 k-points): 6 s (bands at 729 k-points) and 7 s (bands at 561 k-points) on 16 vCPUs (Intel Xeon).", "BoltzTraP2, band interpolation and Boltzmann transport (5 atoms, 4 bands, 508 irreducible k-points): 9 s on 4 vCPUs (AMD EPYC).", "BoltzTraP2, band interpolation and Boltzmann transport (5 atoms, 4 bands, 1,465 irreducible k-points): 5.0 min on 32 vCPUs (AMD EPYC).", "Together these used 2.9 vCPU-hours."]}}